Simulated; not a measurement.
{"material": "amorphous Al₀.₇Si₀.₃O₁.₆₅ on InAlAs₂", "family": "amorphous insulators on silicon, germanium and other cubic channels", "design": {"channel": "InAlAs2", "host": "Al", "guest": "Si", "share": 0.3, "nitrogen": 0}, "what": "one periodic stack of amorphous Al₀.₇Si₀.₃O₁.₆₅ and InAlAs₂(001), with two interfaces", "formula": "Al68In24As40O116Si19", "method": "A stack is periodic, with two abrupt interfaces on InAlAs₂(001), and has no native oxide, interlayer, hydrogen or fixed charge. Both of the channel's faces end in Al and In. The insulator has just enough extra anions to take the electrons of the faces' cut bonds. The channel is an unstrained, ordered cell of eight atoms, and not a random alloy. The insulator was melted and quenched between the faces by the learned potential PET-MAD, with every mass set to 25 u, under restraints that keep the channel whole, its back bonds free of anions, the anions apart and the film unpolarised. Then r²SCAN relaxed it for up to about eight steps at one k-point, with the channel's inner planes held, and lined up the two sides by the potentials at their atoms. The insulator's edges are medians over 6 cells of the glass alone, which PET-MAD quenched and r²SCAN relaxed. They are from PBE0 with 1/ε∞ of exact exchange, in one snapshot of PET-MAD's zero-point and 300 K vibrations. The channel's edges are HSE06's at r²SCAN's lattice, with the valence edge raised as spin–orbit coupling raises r²SCAN's. The code is our DFT code, but for the channel's lattice and spin–orbit shift and the glass's ε∞, which are VASP's.", "check_against_measurements": {"summary": "This method failed its check, against internal photoemission from one group on 12 channels and photoemission from seven groups on silicon. Between channels, a change in the insulator's conduction edge over the channel's valence edge was 0.68 eV off (root mean square), where 0.5 was allowed and predicting no change gives 0.70. A change of insulator was 0.69 eV off for electrons, against 0.64, and 0.87 for holes, against 0.92. Without silica, both were about twice as far off as predicting no change. Against internal photoemission, the conduction edges of insulators other than silica lay 0.5 eV too low on silicon, on average, and 0.5 eV too high on germanium. Barriers for holes were 0.7 eV too high on average, and Al₂O₃'s and HfO₂'s on silicon 0.9 to 2.3 eV too high. Nine of the alloy channels weren't compared, SiGe among them. The channel's gap, which the barrier for electrons subtracts, is unchecked, as are the density, the permittivity and the bonds.", "properties": {}}, "caveats": ["The potential feels no long-range field, and it sets where the ions near the interface end up, and so the interface's dipole. Melting eight pairs again in r²SCAN moved their mean barriers by up to 0.7 eV, and the standard errors leave that out.", "A stack has a gap if r²SCAN gives it over 0.3 eV at its one k-point. The others are averaged in, and the mean is unsound if they are the majority.", "By our own rule, a cell is partly crystallised if its cations' strongest Bragg peak is over half a perfect crystal's. Glassy ones have 0.15 to 0.4 of it, and some lie between.", "The hybrid's gaps of these glasses can miss those of real films by about 2 eV either way. Silica's is 9.9 eV against a measured 8.9 (Afanas'ev and Stesmans, 2000)."], "against_photoemission": "This very pair wasn't compared. In the check's Al₂O₃ on InAlAs₂, the insulator's conduction edge over the channel's valence edge is 0.50 eV below one group's measured value, and the barrier for holes is 1.56 eV above what follows from that group's gap of the insulator. This design may miss by another amount.", "this_stack": {"electron_barrier_ev": 3.53, "hole_barrier_ev": 2.976, "r2scan_gap_at_one_k_point_ev": 1.443}, "mean_of_all_stacks": {"electron_barrier_ev": 2.9, "hole_barrier_ev": 3.607, "percent_with_a_gap": 100.0}, "partly_crystallised": false, "strongest_bragg_peak_of_the_cations": 0.157, "mean_atom_of_the_channel_faces": {"bonds_to_insulator_anions": 2.062, "bonds_to_insulator_cations": 0.375, "bonds_along_the_face": 0.0, "share_with_under_four_bonds": 0.188}, "largest_force_left_ev_angstrom": 0.081, "quench_ps": 13.8, "structure_from_learned_potential": {"lattice_angstrom": [[11.771, 0.0, 0.0], [0.0, 11.771, 0.0], [0.0, 0.0, 34.052]], "sites_fractional": [["Al", 0.9923, 0.9907, 0.4368], ["In", 0.1953, 0.208, 0.4245], ["Al", 0.9954, 0.5143, 0.4549], ["In", 0.2211, 0.7175, 0.4195], ["Al", 0.5135, 0.0572, 0.4392], ["In", 0.7958, 0.2854, 0.4311], ["Al", 0.565, 0.5058, 0.4321], ["In", 0.7431, 0.7489, 0.404], ["As", 0.1012, 0.3863, 0.3941], ["As", 0.3804, 0.1331, 0.3899], ["As", 0.1118, 0.8795, 0.3857], ["As", 0.4026, 0.6158, 0.3939], ["As", 0.6383, 0.3751, 0.3831], ["As", 0.8933, 0.1243, 0.3897], ["As", 0.5994, 0.9009, 0.3893], ["As", 0.9061, 0.6216, 0.3845], ["Al", 0.0023, 0.2542, 0.3463], ["In", 0.2537, 0.0011, 0.345], ["Al", 0.0041, 0.7534, 0.3425], ["In", 0.2512, 0.4921, 0.3482], ["Al", 0.5034, 0.2552, 0.3461], ["In", 0.7529, 0.0078, 0.3454], ["Al", 0.4972, 0.7542, 0.3469], ["In", 0.7608, 0.5089, 0.3422], ["As", 0.1142, 0.125, 0.3025], ["As", 0.3858, 0.375, 0.3025], ["As", 0.1142, 0.625, 0.3025], ["As", 0.3858, 0.875, 0.3025], ["As", 0.6142, 0.125, 0.3025], ["As", 0.8858, 0.375, 0.3025], ["As", 0.6142, 0.625, 0.3025], ["As", 0.8858, 0.875, 0.3025], ["Al", 0.0, 0.0, 0.2593], ["In", 0.25, 0.25, 0.2593], ["Al", 0.0, 0.5, 0.2593], ["In", 0.25, 0.75, 0.2593], ["Al", 0.5, 0.0, 0.2593], ["In", 0.75, 0.25, 0.2593], ["Al", 0.5, 0.5, 0.2593], ["In", 0.75, 0.75, 0.2593], ["As", 0.1142, 0.375, 0.216], ["As", 0.3858, 0.125, 0.216], ["As", 0.1142, 0.875, 0.216], ["As", 0.3858, 0.625, 0.216], ["As", 0.6142, 0.375, 0.216], ["As", 0.8858, 0.125, 0.216], ["As", 0.6142, 0.875, 0.216], ["As", 0.8858, 0.625, 0.216], ["Al", 0.0, 0.25, 0.1728], ["In", 0.25, 0.0, 0.1728], ["Al", 0.0, 0.75, 0.1728], ["In", 0.25, 0.5, 0.1728], ["Al", 0.5, 0.25, 0.1728], ["In", 0.75, 0.0, 0.1728], ["Al", 0.5, 0.75, 0.1728], ["In", 0.75, 0.5, 0.1728], ["As", 0.1142, 0.125, 0.1296], ["As", 0.3858, 0.375, 0.1296], ["As", 0.1142, 0.625, 0.1296], ["As", 0.3858, 0.875, 0.1296], ["As", 0.6142, 0.125, 0.1296], ["As", 0.8858, 0.375, 0.1296], ["As", 0.6142, 0.625, 0.1296], ["As", 0.8858, 0.875, 0.1296], ["Al", 0.9982, 0.0076, 0.0879], ["In", 0.2486, 0.2426, 0.0811], ["Al", 0.9974, 0.4997, 0.0863], ["In", 0.2431, 0.7578, 0.0879], ["Al", 0.5003, 0.0037, 0.0835], ["In", 0.7409, 0.2579, 0.0871], ["Al", 0.4903, 0.5092, 0.0898], ["In", 0.746, 0.7562, 0.0861], ["As", 0.0919, 0.3672, 0.0394], ["As", 0.3915, 0.1195, 0.0337], ["As", 0.1179, 0.8915, 0.0447], ["As", 0.3827, 0.6354, 0.0462], ["As", 0.6064, 0.3945, 0.0489], ["As", 0.8792, 0.1297, 0.0471], ["As", 0.6189, 0.882, 0.0392], ["As", 0.8902, 0.6345, 0.0445], ["Al", 0.9342, 0.2705, 0.9963], ["In", 0.2831, 0.9432, 0.9934], ["Al", 0.9958, 0.772, 0.0035], ["In", 0.2433, 0.4998, 0.0114], ["Al", 0.4959, 0.2885, 0.0001], ["In", 0.7756, 0.9971, 0.9982], ["Al", 0.508, 0.7441, 0.9993], ["In", 0.734, 0.5287, 0.0058], ["O", 0.4479, 0.62, 0.8301], ["O", 0.8029, 0.9321, 0.5457], ["Al", 0.0423, 0.1091, 0.4978], ["O", 0.1792, 0.4682, 0.8687], ["Al", 0.3995, 0.8647, 0.9198], ["Si", 0.8677, 0.041, 0.7108], ["O", 0.3126, 0.0383, 0.7416], ["O", 0.9409, 0.063, 0.6699], ["Al", 0.6275, 0.5558, 0.5531], ["O", 0.2422, 0.2408, 0.7603], ["Si", 0.0654, 0.1154, 0.6597], ["O", 0.8219, 0.5637, 0.6231], ["O", 0.8105, 0.5801, 0.8735], ["Al", 0.6976, 0.1929, 0.6213], ["O", 0.249, 0.5087, 0.9484], ["O", 0.4093, 0.1887, 0.7949], ["O", 0.6221, 0.4505, 0.7326], ["Al", 0.4671, 0.4346, 0.7258], ["Al", 0.1382, 0.5407, 0.9133], ["Al", 0.1311, 0.8004, 0.9276], ["Si", 0.4543, 0.9489, 0.5248], ["Al", 0.1233, 0.5291, 0.8237], ["O", 0.6859, 0.6751, 0.5749], ["O", 0.1017, 0.7357, 0.9715], ["O", 0.8217, 0.3628, 0.9875], ["Al", 0.7193, 0.3394, 0.9482], ["Al", 0.0245, 0.8271, 0.7319], ["O", 0.1422, 0.846, 0.8433], ["Al", 0.2702, 0.7898, 0.5559], ["O", 0.4421, 0.0601, 0.553], ["O", 0.5724, 0.805, 0.8273], ["O", 0.3665, 0.2585, 0.5761], ["O", 0.7043, 0.0042, 0.8622], ["O", 0.9202, 0.1008, 0.8853], ["Si", 0.4769, 0.1909, 0.5614], ["Si", 0.81, 0.9543, 0.5943], ["Si", 0.8558, 0.1531, 0.9221], ["Al", 0.2407, 0.7338, 0.8531], ["Si", 0.4134, 0.9504, 0.7251], ["O", 0.504, 0.2443, 0.5177], ["O", 0.8969, 0.4053, 0.455], ["Al", 0.2262, 0.389, 0.7536], ["Al", 0.8141, 0.7812, 0.7229], ["Al", 0.6859, 0.8116, 0.5496], ["O", 0.0991, 0.0926, 0.6146], ["O", 0.6769, 0.2293, 0.7419], ["Al", 0.5999, 0.8609, 0.7801], ["O", 0.9692, 0.5182, 0.8249], ["O", 0.5718, 0.4119, 0.8032], ["Al", 0.9882, 0.8479, 0.852], ["Si", 0.8694, 0.8078, 0.9354], ["O", 0.151, 0.8502, 0.5813], ["Al", 0.0731, 0.9766, 0.5859], ["Al", 0.205, 0.9547, 0.71], ["O", 0.9459, 0.1757, 0.958], ["O", 0.4472, 0.5255, 0.6864], ["Al", 0.9096, 0.3328, 0.661], ["O", 0.0091, 0.711, 0.6216], ["O", 0.5856, 0.183, 0.4475], ["O", 0.1169, 0.0707, 0.4534], ["O", 0.2962, 0.4989, 0.5654], ["O", 0.3776, 0.7846, 0.8732], ["O", 0.0768, 0.2481, 0.4987], ["Al", 0.6644, 0.9642, 0.9081], ["O", 0.9417, 0.7092, 0.7345], ["Al", 0.8637, 0.5523, 0.9191], ["Al", 0.1562, 0.5326, 0.5441], ["O", 0.7643, 0.5802, 0.7981], ["O", 0.5201, 0.9456, 0.9163], ["O", 0.7128, 0.2987, 0.4915], ["Si", 0.8578, 0.6108, 0.8309], ["O", 0.0775, 0.4741, 0.4999], ["O", 0.6014, 0.1896, 0.8384], ["Al", 0.9691, 0.3777, 0.8008], ["O", 0.6907, 0.4258, 0.5694], ["O", 0.7785, 0.0775, 0.6072], ["Si", 0.0401, 0.3559, 0.524], ["Al", 0.7002, 0.4595, 0.7787], ["O", 0.9739, 0.7834, 0.5313], ["O", 0.8261, 0.3674, 0.7811], ["O", 0.9856, 0.8378, 0.9062], ["O", 0.0012, 0.5032, 0.9233], ["Al", 0.3871, 0.1727, 0.7398], ["O", 0.7373, 0.0226, 0.6995], ["O", 0.2468, 0.9009, 0.9313], ["O", 0.4022, 0.3794, 0.8421], ["O", 0.7243, 0.8513, 0.6047], ["O", 0.3781, 0.3766, 0.9879], ["O", 0.8126, 0.3071, 0.6219], ["O", 0.4721, 0.9863, 0.479], ["O", 0.7548, 0.0617, 0.9406], ["Al", 0.97, 0.5673, 0.6195], ["Al", 0.732, 0.7101, 0.629], ["O", 0.0353, 0.5698, 0.5727], ["Si", 0.6715, 0.0785, 0.8251], ["Si", 0.5032, 0.7224, 0.8547], ["O", 0.0144, 0.4516, 0.6496], ["O", 0.2103, 0.641, 0.8159], ["Al", 0.6785, 0.341, 0.7001], ["O", 0.789, 0.2685, 0.9115], ["Al", 0.8077, 0.2215, 0.7679], ["Si", 0.4075, 0.5849, 0.574], ["O", 0.3322, 0.8927, 0.6923], ["O", 0.6328, 0.437, 0.6539], ["O", 0.7227, 0.5287, 0.5111], ["Al", 0.9669, 0.8231, 0.6522], ["Si", 0.2672, 0.1796, 0.8038], ["O", 0.6729, 0.6115, 0.4439], ["Al", 0.921, 0.9259, 0.5131], ["O", 0.359, 0.7072, 0.5837], ["O", 0.942, 0.9182, 0.608], ["Si", 0.5761, 0.2824, 0.4811], ["O", 0.5669, 0.6833, 0.8943], ["O", 0.2271, 0.0538, 0.8113], ["O", 0.9132, 0.0523, 0.4795], ["O", 0.4431, 0.2922, 0.7177], ["O", 0.8246, 0.3653, 0.6983], ["Al", 0.6319, 0.119, 0.7097], ["O", 0.22, 0.2492, 0.8399], ["O", 0.5578, 0.8731, 0.5398], ["O", 0.1598, 0.0827, 0.69], ["O", 0.9856, 0.2395, 0.8144], ["O", 0.6002, 0.6466, 0.9779], ["Al", 0.5889, 0.5834, 0.9303], ["O", 0.4909, 0.5749, 0.5363], ["O", 0.3336, 0.8825, 0.5247], ["O", 0.4715, 0.865, 0.754], ["O", 0.7521, 0.8479, 0.9189], ["O", 0.6474, 0.2152, 0.6691], ["O", 0.1357, 0.3715, 0.5583], ["Al", 0.5051, 0.2816, 0.821], ["Al", 0.132, 0.9504, 0.8049], ["Si", 0.3638, 0.4238, 0.9424], ["O", 0.901, 0.8695, 0.9784], ["O", 0.5271, 0.403, 0.4653], ["O", 0.1715, 0.6846, 0.8974], ["O", 0.0356, 0.013, 0.5374], ["Al", 0.0013, 0.7289, 0.4836], ["O", 0.9003, 0.1457, 0.7382], ["Al", 0.7395, 0.4383, 0.6181], ["O", 0.8289, 0.7743, 0.6675], ["Si", 0.1305, 0.3775, 0.6646], ["O", 0.9897, 0.9779, 0.8231], ["O", 0.4721, 0.4935, 0.9288], ["Al", 0.2663, 0.3565, 0.5849], ["O", 0.1758, 0.6823, 0.5349], ["O", 0.7304, 0.7561, 0.5011], ["O", 0.5875, 0.2057, 0.5881], ["O", 0.9157, 0.7363, 0.8311], ["O", 0.4848, 0.5315, 0.609], ["O", 0.9638, 0.8604, 0.4634], ["O", 0.7196, 0.4948, 0.9386], ["Al", 0.7751, 0.3907, 0.5262], ["O", 0.593, 0.2818, 0.9636], ["O", 0.912, 0.3575, 0.5391], ["O", 0.3624, 0.4627, 0.7646], ["O", 0.408, 0.8151, 0.9707], ["O", 0.2254, 0.3701, 0.6327], ["O", 0.8923, 0.6249, 0.4751], ["Si", 0.7547, 0.6344, 0.4834], ["O", 0.0442, 0.2583, 0.6641], ["O", 0.0798, 0.8588, 0.684], ["O", 0.3219, 0.3235, 0.915], ["O", 0.1726, 0.41, 0.7067], ["Si", 0.5405, 0.5463, 0.6537], ["Al", 0.4396, 0.4904, 0.8099], ["Al", 0.0584, 0.7272, 0.5706], ["O", 0.615, 0.6596, 0.654], ["O", 0.4944, 0.0661, 0.7149], ["Al", 0.2763, 0.352, 0.8682], ["O", 0.9019, 0.9174, 0.7289], ["O", 0.796, 0.1325, 0.8102], ["O", 0.869, 0.6767, 0.9476], ["O", 0.134, 0.8986, 0.7561], ["O", 0.627, 0.0081, 0.788], ["Al", 0.9305, 0.117, 0.835], ["O", 0.1143, 0.4261, 0.7857], ["O", 0.0918, 0.6452, 0.4533], ["O", 0.6957, 0.7924, 0.7497]]}, "structure_after_r2scan": {"lattice_angstrom": [[11.771, 0.0, 0.0], [0.0, 11.771, 0.0], [0.0, 0.0, 34.052]], "sites_fractional": [["Al", 0.992, 0.9841, 0.4374], ["In", 0.1961, 0.2015, 0.4263], ["Al", 0.9989, 0.5038, 0.4564], ["In", 0.2223, 0.7132, 0.4215], ["Al", 0.5118, 0.0488, 0.4399], ["In", 0.7956, 0.2791, 0.4325], ["Al", 0.5631, 0.4998, 0.4321], ["In", 0.7462, 0.7511, 0.4078], ["As", 0.1026, 0.3799, 0.395], ["As", 0.3806, 0.1303, 0.3906], ["As", 0.1124, 0.8734, 0.3864], ["As", 0.4029, 0.6142, 0.3945], ["As", 0.6396, 0.3694, 0.3839], ["As", 0.8935, 0.1206, 0.3905], ["As", 0.5994, 0.897, 0.3903], ["As", 0.9031, 0.6212, 0.3851], ["Al", 0.001, 0.252, 0.3467], ["In", 0.2523, 0.9996, 0.3456], ["Al", 0.0017, 0.7514, 0.3427], ["In", 0.2504, 0.4912, 0.3488], ["Al", 0.5023, 0.2534, 0.3464], ["In", 0.7515, 0.0055, 0.3459], ["Al", 0.4974, 0.7524, 0.347], ["In", 0.7586, 0.5073, 0.3428], ["As", 0.1142, 0.125, 0.3025], ["As", 0.3858, 0.375, 0.3025], ["As", 0.1142, 0.625, 0.3025], ["As", 0.3858, 0.875, 0.3025], ["As", 0.6142, 0.125, 0.3025], ["As", 0.8858, 0.375, 0.3025], ["As", 0.6142, 0.625, 0.3025], ["As", 0.8858, 0.875, 0.3025], ["Al", 0.0, 0.0, 0.2593], ["In", 0.25, 0.25, 0.2593], ["Al", 0.0, 0.5, 0.2593], ["In", 0.25, 0.75, 0.2593], ["Al", 0.5, 0.0, 0.2593], ["In", 0.75, 0.25, 0.2593], ["Al", 0.5, 0.5, 0.2593], ["In", 0.75, 0.75, 0.2593], ["As", 0.1142, 0.375, 0.216], ["As", 0.3858, 0.125, 0.216], ["As", 0.1142, 0.875, 0.216], ["As", 0.3858, 0.625, 0.216], ["As", 0.6142, 0.375, 0.216], ["As", 0.8858, 0.125, 0.216], ["As", 0.6142, 0.875, 0.216], ["As", 0.8858, 0.625, 0.216], ["Al", 0.0, 0.25, 0.1728], ["In", 0.25, 0.0, 0.1728], ["Al", 0.0, 0.75, 0.1728], ["In", 0.25, 0.5, 0.1728], ["Al", 0.5, 0.25, 0.1728], ["In", 0.75, 0.0, 0.1728], ["Al", 0.5, 0.75, 0.1728], ["In", 0.75, 0.5, 0.1728], ["As", 0.1142, 0.125, 0.1296], ["As", 0.3858, 0.375, 0.1296], ["As", 0.1142, 0.625, 0.1296], ["As", 0.3858, 0.875, 0.1296], ["As", 0.6142, 0.125, 0.1296], ["As", 0.8858, 0.375, 0.1296], ["As", 0.6142, 0.625, 0.1296], ["As", 0.8858, 0.875, 0.1296], ["Al", 0.0004, 0.0048, 0.0876], ["In", 0.2507, 0.2397, 0.081], ["Al", 0.9998, 0.4963, 0.0862], ["In", 0.2454, 0.7552, 0.0877], ["Al", 0.5016, 0.0005, 0.0833], ["In", 0.7439, 0.2544, 0.0872], ["Al", 0.4928, 0.5063, 0.0893], ["In", 0.7484, 0.7531, 0.0861], ["As", 0.0922, 0.3611, 0.0393], ["As", 0.3902, 0.1129, 0.034], ["As", 0.1192, 0.8874, 0.0444], ["As", 0.3833, 0.6309, 0.046], ["As", 0.6086, 0.3892, 0.049], ["As", 0.879, 0.1235, 0.0467], ["As", 0.619, 0.8757, 0.039], ["As", 0.8906, 0.6286, 0.045], ["Al", 0.9345, 0.2622, 0.9959], ["In", 0.2839, 0.9322, 0.9923], ["Al", 0.9989, 0.7632, 0.0042], ["In", 0.2436, 0.4956, 0.0113], ["Al", 0.4961, 0.2804, 0.0014], ["In", 0.7772, 0.9873, 0.9976], ["Al", 0.5096, 0.7355, 0.999], ["In", 0.7364, 0.5218, 0.0053], ["O", 0.448, 0.5972, 0.8328], ["O", 0.8062, 0.92, 0.5462], ["Al", 0.0468, 0.0992, 0.4987], ["O", 0.1798, 0.4493, 0.8694], ["Al", 0.3986, 0.8514, 0.9189], ["Si", 0.8696, 0.0255, 0.7113], ["O", 0.316, 0.0193, 0.7421], ["O", 0.9426, 0.0508, 0.6707], ["Al", 0.6304, 0.5452, 0.5533], ["O", 0.2422, 0.2212, 0.7614], ["Si", 0.0673, 0.1034, 0.6612], ["O", 0.8247, 0.5527, 0.624], ["O", 0.8137, 0.5657, 0.8745], ["Al", 0.7011, 0.1834, 0.6209], ["O", 0.2504, 0.4975, 0.9485], ["O", 0.4115, 0.17, 0.7951], ["O", 0.6218, 0.4312, 0.7339], ["Al", 0.467, 0.4175, 0.7264], ["Al", 0.1383, 0.5241, 0.9133], ["Al", 0.1311, 0.7855, 0.9274], ["Si", 0.4583, 0.9384, 0.5253], ["Al", 0.1244, 0.5098, 0.8241], ["O", 0.6895, 0.6641, 0.5753], ["O", 0.1048, 0.7254, 0.9725], ["O", 0.8217, 0.3543, 0.9881], ["Al", 0.7186, 0.3291, 0.9489], ["Al", 0.0268, 0.81, 0.7321], ["O", 0.1413, 0.8282, 0.8436], ["Al", 0.2759, 0.7787, 0.5589], ["O", 0.4524, 0.0517, 0.5526], ["O", 0.5664, 0.7857, 0.8255], ["O", 0.3669, 0.2435, 0.5782], ["O", 0.7074, 0.9798, 0.8618], ["O", 0.9178, 0.0874, 0.8858], ["Si", 0.4798, 0.1834, 0.5618], ["Si", 0.8126, 0.9432, 0.5947], ["Si", 0.8529, 0.1419, 0.922], ["Al", 0.2395, 0.7162, 0.8533], ["Si", 0.4156, 0.9343, 0.723], ["O", 0.5007, 0.2442, 0.5189], ["O", 0.8979, 0.3962, 0.4581], ["Al", 0.2278, 0.3698, 0.7545], ["Al", 0.8172, 0.7648, 0.7228], ["Al", 0.6894, 0.8004, 0.5499], ["O", 0.1022, 0.0802, 0.6162], ["O", 0.6772, 0.2121, 0.7417], ["Al", 0.6002, 0.8424, 0.7788], ["O", 0.9702, 0.4995, 0.8255], ["O", 0.5748, 0.391, 0.8048], ["Al", 0.9877, 0.8311, 0.8521], ["Si", 0.8693, 0.7938, 0.9363], ["O", 0.1539, 0.8394, 0.5829], ["Al", 0.0763, 0.9657, 0.5868], ["Al", 0.2052, 0.9393, 0.71], ["O", 0.9416, 0.1646, 0.9583], ["O", 0.4511, 0.5134, 0.6883], ["Al", 0.9124, 0.3221, 0.6618], ["O", 0.0127, 0.6996, 0.6217], ["O", 0.5824, 0.1749, 0.4493], ["O", 0.119, 0.0605, 0.4542], ["O", 0.299, 0.4873, 0.5678], ["O", 0.3764, 0.7675, 0.8734], ["O", 0.082, 0.2386, 0.4992], ["Al", 0.6634, 0.9493, 0.9081], ["O", 0.9442, 0.6923, 0.7346], ["Al", 0.8658, 0.5382, 0.9201], ["Al", 0.1601, 0.5214, 0.5457], ["O", 0.7644, 0.5605, 0.7994], ["O", 0.519, 0.9329, 0.916], ["O", 0.7125, 0.2892, 0.4927], ["Si", 0.8596, 0.5929, 0.8313], ["O", 0.0814, 0.4642, 0.501], ["O", 0.5995, 0.1653, 0.8407], ["Al", 0.9698, 0.3592, 0.8012], ["O", 0.6953, 0.417, 0.57], ["O", 0.7806, 0.067, 0.607], ["Si", 0.0434, 0.3459, 0.5247], ["Al", 0.7014, 0.4401, 0.7796], ["O", 0.9801, 0.7743, 0.5307], ["O", 0.8263, 0.3479, 0.782], ["O", 0.984, 0.8219, 0.9065], ["O", 0.0025, 0.4876, 0.9257], ["Al", 0.3872, 0.1551, 0.7399], ["O", 0.7392, 0.0085, 0.6998], ["O", 0.2467, 0.886, 0.9307], ["O", 0.4049, 0.3582, 0.8435], ["O", 0.7271, 0.8406, 0.6054], ["O", 0.379, 0.3693, 0.9893], ["O", 0.8154, 0.297, 0.6227], ["O", 0.4715, 0.9739, 0.4791], ["O", 0.7521, 0.0506, 0.9402], ["Al", 0.9728, 0.5562, 0.6198], ["Al", 0.7346, 0.6984, 0.6292], ["O", 0.0363, 0.5579, 0.573], ["Si", 0.6718, 0.0571, 0.8256], ["Si", 0.5015, 0.7053, 0.8547], ["O", 0.0171, 0.4401, 0.6503], ["O", 0.2103, 0.6223, 0.8166], ["Al", 0.6822, 0.3272, 0.7004], ["O", 0.7872, 0.2584, 0.9119], ["Al", 0.806, 0.2028, 0.7682], ["Si", 0.4103, 0.573, 0.5762], ["O", 0.3313, 0.8797, 0.6906], ["O", 0.637, 0.4254, 0.6553], ["O", 0.7233, 0.5178, 0.5111], ["Al", 0.9694, 0.811, 0.6521], ["Si", 0.2697, 0.1602, 0.8047], ["O", 0.6721, 0.6038, 0.4442], ["Al", 0.9238, 0.9177, 0.5135], ["O", 0.365, 0.696, 0.5869], ["O", 0.9444, 0.9072, 0.6085], ["Si", 0.5755, 0.2763, 0.4819], ["O", 0.567, 0.6728, 0.8948], ["O", 0.231, 0.0339, 0.8125], ["O", 0.9168, 0.0451, 0.4808], ["O", 0.4381, 0.2765, 0.7177], ["O", 0.8279, 0.3523, 0.6996], ["Al", 0.6326, 0.1045, 0.7083], ["O", 0.2242, 0.2284, 0.8415], ["O", 0.562, 0.8622, 0.5398], ["O", 0.1599, 0.0701, 0.692], ["O", 0.9874, 0.223, 0.8164], ["O", 0.6007, 0.6361, 0.9783], ["Al", 0.5898, 0.5721, 0.9305], ["O", 0.4925, 0.5639, 0.5383], ["O", 0.3377, 0.8731, 0.5279], ["O", 0.4766, 0.8464, 0.7503], ["O", 0.7493, 0.8347, 0.9224], ["O", 0.6502, 0.2027, 0.6688], ["O", 0.1386, 0.3603, 0.5593], ["Al", 0.5075, 0.2605, 0.8221], ["Al", 0.1326, 0.9336, 0.8054], ["Si", 0.3648, 0.4122, 0.9431], ["O", 0.9025, 0.858, 0.979], ["O", 0.529, 0.3975, 0.4659], ["O", 0.1698, 0.6681, 0.8977], ["O", 0.0392, 0.0031, 0.5383], ["Al", 0.9963, 0.7214, 0.4824], ["O", 0.9019, 0.1281, 0.7398], ["Al", 0.7419, 0.4282, 0.6187], ["O", 0.8318, 0.7617, 0.6676], ["Si", 0.1326, 0.3653, 0.6657], ["O", 0.9903, 0.962, 0.824], ["O", 0.4741, 0.4807, 0.9297], ["Al", 0.2689, 0.3445, 0.5863], ["O", 0.1836, 0.6701, 0.5382], ["O", 0.7327, 0.7451, 0.5014], ["O", 0.5912, 0.2, 0.5881], ["O", 0.9172, 0.7184, 0.8315], ["O", 0.4868, 0.517, 0.611], ["O", 0.9573, 0.8526, 0.4629], ["O", 0.7198, 0.4838, 0.9392], ["Al", 0.7789, 0.381, 0.5265], ["O", 0.5944, 0.27, 0.9654], ["O", 0.9153, 0.3458, 0.54], ["O", 0.3642, 0.4432, 0.7662], ["O", 0.4087, 0.8067, 0.9708], ["O", 0.2283, 0.3562, 0.6342], ["O", 0.8923, 0.6136, 0.4755], ["Si", 0.7548, 0.6232, 0.4832], ["O", 0.0461, 0.2462, 0.6654], ["O", 0.0817, 0.8458, 0.6844], ["O", 0.3224, 0.3095, 0.9168], ["O", 0.1733, 0.3965, 0.7081], ["Si", 0.5434, 0.5342, 0.6552], ["Al", 0.4421, 0.4692, 0.8113], ["Al", 0.0626, 0.7157, 0.5705], ["O", 0.6179, 0.6476, 0.6546], ["O", 0.4953, 0.0512, 0.7134], ["Al", 0.278, 0.3332, 0.8694], ["O", 0.9041, 0.9012, 0.7289], ["O", 0.7947, 0.1152, 0.8109], ["O", 0.8693, 0.6627, 0.9488], ["O", 0.1352, 0.8822, 0.7566], ["O", 0.6261, 0.9888, 0.7883], ["Al", 0.9298, 0.1004, 0.8355], ["O", 0.1159, 0.4058, 0.7868], ["O", 0.0914, 0.6375, 0.4543], ["O", 0.7014, 0.7742, 0.7508]]}, "definitions": "The barrier for holes is the channel's valence edge less the insulator's, and that for electrons is the insulator's conduction edge less the channel's. By our own rule, the glass's valence edge passes over one filled level for every 20 anions, which in oxides usually puts it 0.2 to 0.7 eV under the highest, and with nitrogen can put it further. Its conduction edge passes over up to as many empty levels that are spread over fewer than ten atoms.", "run_times": ["r²SCAN and HSE06 on the channel's crystal in our DFT code (8 atoms): 322 s on 16 vCPUs (Intel Xeon).", "melt, quench and vibrations of the glass with PET-MAD, 6 runs (122 atoms): 1,939 to 2,261 s each on 4 vCPUs (AMD EPYC, Intel Xeon).", "r²SCAN relaxation of the glass in our DFT code, 6 runs (122 atoms): 97 to 336 s each on 16 vCPUs (AMD EPYC, Intel Xeon).", "levels of the glass in our DFT code, once with HSE06 and twice with dielectric-dependent PBE0, 6 runs (122 atoms): 254 to 381 s each on 16 vCPUs (Intel Xeon).", "melt and quench of the insulator on the channel with PET-MAD, 10 runs (267 atoms): 872 to 1,167 s each on 16 vCPUs (AMD EPYC, Intel Xeon).", "r²SCAN relaxation of the stack in our DFT code, 10 runs (267 atoms): 198 to 991 s each on 16 vCPUs (AMD EPYC, Intel Xeon)."]}